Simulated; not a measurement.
{"formula": "Eu7Au3", "space_group": "P6_3mc", "property": "Mössbauer parameters", "of": {"nucleus": "197Au"}, "method": {"name": "r²SCAN", "program": "dft", "known_error": "Those of linear gold(I) were 11 to 38% too small, and those of square-planar gold(III) up to 1.9 mm/s off, most of all where the measured one is near zero. These runs use the DFT code's usual PAW data, as the ground state did."}, "notes": ["The hyperfine field rests on the calculated magnetic order, leaves out its orbital and dipolar parts, which can be as large, and isn't given as a value. It has hardly been tested at this nucleus, and may be several times off.", "Spin–orbit coupling is left out, which can move the gradients at and beside Eu and Au. In our tests it moved some heavy elements' by next to nothing, and Bi's in Bi₂Se₃ by over half.", "The gradients are those of the magnetic state, whose order, uneven filling of the orbitals or slight distortion can give a site a gradient or an asymmetry that the structure's symmetry forbids.", "The line was fitted to shifts from −1.47 to +2.45 mm/s, so one outside that range may be further off.", "The remaining notes are on the crystal's structure and ground state.", "r²SCAN puts Eu's filled 4f levels too high, which narrows the gap of a compound of divalent Eu or closes it, and its volume can be 5% too small.", "r²SCAN can choose the wrong magnetic order in a metal."], "values": {"sites": {"Au": {"isomer_shift_mm_per_s": null, "quadrupole_splitting_mm_per_s": 1.43, "Vzz_1e21_V_per_m2": 13.5, "asymmetry": 0.05, "Vzz_axis": "at 49° to its shortest bond (to Eu)", "contact_hyperfine_field_T": null}}}, "structure": {"cell": {"a": 10.638, "c": 6.727}, "sites": [["Eu", "2b", "1/3", "2/3", 0], ["Eu", "6c", 0.1264, 0.8736, 0.2036], ["Eu", "6c", 0.4613, 0.5387, 0.4989], ["Au", "6c", 0.1894, 0.8106, 0.7691]], "relaxed_in": "r²SCAN", "starting_structure": "a calculated one from the Materials Project"}, "ground_state": {"method": "r²SCAN", "program": "dft", "energy_above_hull_meV_per_atom": 7, "magnetic_order": "ferromagnetic"}, "notes_on_the_results": {"notes": ["The parameters are for atoms at rest. Velocities are for the γ ray of 77.3 keV. The splitting has the sign of eQVzz, for the ground level's tabulated quadrupole moment Q of +547 mb (Stone, IAEA, INDC(NDS)-0833, 2021).", "At Au the isomer shift comes out as +7.69 mm/s.", "At Au the calculation gives a contact hyperfine field of −114.9 T, counted as positive along the crystal's net spin moment.", "By Löwdin's projections in the DFT code, Au's d orbitals hold 9.61 electrons, and dxy + dx²−y² − (dxz + dyz)/2 − dz² is +0.01, with z along the axis of Vzz. These counts move charge from anions to cations, so they compare only between sites with like neighbours, and to about 0.03 electron. A positive imbalance makes Vzz more positive, but uneven p orbitals, which aren't counted, often outweigh it.", "The isomer shift is against a source in Pt, from the density at the nucleus by a straight line that is fitted to the measured shifts of 12 sites. It misses those by nearly a fifth of their range, so the shift isn't given as a value."]}, "run_times": {"this_property": ["r²SCAN single point with electric field gradients (20 atoms, 360 k-points, spin-polarised): 8.2 min on 16 vCPUs (Intel Xeon).", "r²SCAN single point with electric field gradients on a coarser k-mesh as a check (20 atoms, 200 k-points, spin-polarised): 4.4 min on 16 vCPUs (Intel Xeon).", "r²SCAN single point (20 atoms, 288 k-points, spin-polarised): 6.3 min on 16 vCPUs (AMD EPYC).", "Together these used 5.0 vCPU-hours."]}}